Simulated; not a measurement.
{"formula": "Eu2LuS3", "space_group": "P-3m1", "property": "Mössbauer parameters", "of": {"nucleus": "151Eu"}, "method": {"name": "r²SCAN", "program": "dft", "known_error": "In our tests its isomer shifts missed 26 measured ones by 1.3 mm/s on average, of a range of 14."}, "notes": ["The parameters are for atoms at rest. Velocities are for the γ ray of 21.54 keV. The coupling is eQVzz, for the ground level's tabulated quadrupole moment Q of +903 mb (Stone, IAEA, INDC(NDS)-0833, 2021).", "The isomer shift is against EuF₃, from the density at the nucleus by a straight line that is fitted to the measured shifts of 26 sites. It spreads the shifts of Eu(II) about half as widely again as they are measured. For Eu(III) it has held only in oxides and a fluoride. Beside Cl and Br, r²SCAN left that ion partly divalent, and its shift 4 mm/s too low. We haven't compared this nucleus's calculated couplings with measured ones.", "Spin–orbit coupling is left out, which can move the gradients at and beside Eu and Lu. In our tests it moved some heavy elements' by next to nothing, and Bi's in Bi₂Se₃ by over half.", "The gradients are those of the magnetic state, whose order, uneven filling of the orbitals or slight distortion can give a site a gradient or an asymmetry that the structure's symmetry forbids.", "In a metal, Eu that is really trivalent or of intermediate valence can come out too nearly divalent, with a shift that is several mm/s too low.", "The remaining notes are on the crystal's structure and ground state.", "r²SCAN puts Eu's filled 4f levels too high, which narrows the gap of a compound of divalent Eu or closes it, and its volume can be 5% too small.", "r²SCAN can choose the wrong magnetic order in a metal."], "caution": "The crystal's structure or ground state is in some doubt; see the notes after the results.", "structure": {"cell": {"a": 3.991, "c": 9.945}, "sites": [["Eu", "2d", "1/3", "2/3", 0.3278], ["Lu", "1a", 0, 0, 0], ["S", "1b", 0, 0, 0.5], ["S", "2d", "1/3", "2/3", 0.8525]], "relaxed_in": "r²SCAN", "starting_structure": "a calculated one from the Open Quantum Materials Database"}, "values": {"sites": {"Eu": {"isomer_shift_mm_per_s": -10.5, "quadrupole_coupling_mm_per_s": -2.59, "Vzz_1e21_V_per_m2": -2.06, "asymmetry": 0, "Vzz_axis": "along c"}}}, "ground_state": {"method": "r²SCAN", "program": "dft", "energy_above_hull_meV_per_atom": 6, "magnetic_order": "antiferromagnetic", "kind_of_order_is_decided_in_this_method": false}, "notes_on_the_results": {"notes": ["No hyperfine field is given, since in our tests at Eu and Gd its contact part was 3 to 8 times the whole measured field.", "The remaining notes are on the crystal's structure and ground state.", "The magnetic order is undecided, since the lowest states are too close to rank with confidence."]}, "run_times": {"this_property": ["r²SCAN single point with electric field gradients, 2 runs (12 atoms, spin-polarised): 13 s (441 k-points) and 23 s (882 k-points) on 16 vCPUs (AMD EPYC)."]}}